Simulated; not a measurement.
{"formula": "ScPd2Si", "space_group": "Pnma", "property": "Bader charges", "method": {"name": "r²SCAN, with Bader's analysis of the density", "program": "our DFT code", "known_error": "In our tests on over 100 crystals, our DFT code's and VASP's mean charges of an element differed by 0.01 e in the median, and by about 0.3 e at most, in perchlorates, where our DFT code's match a calculation with all the electrons."}, "notes": ["A Bader charge is not an oxidation state: in a salt it's usually smaller, and in an alloy it also counts how the atoms share the space.", "Our own script averages the atoms' charges, and gives any maximum of the density on a bond between two like atoms of a non-metal or metalloid to those atoms.", "Electrons between the atoms, as in an electride, count as an atom's unless the density has a maximum there."], "caution": "The crystal's structure or ground state is in some doubt; see the notes after the results.", "structure": {"cell": {"a": 7.022, "b": 6.937, "c": 5.265}, "sites": [["Sc", "4c", 0.0272, 0.25, 0.1356], ["Pd", "8d", 0.1806, 0.0518, 0.5972], ["Si", "4c", 0.3808, 0.25, 0.8684]], "relaxed_in": "r²SCAN", "starting_structure": "a calculated one from the Open Quantum Materials Database"}, "values": {"mean_charges_e": {"Sc": 1.67, "Pd": -0.92, "Si": 0.17}, "mean_basin_volumes_Å3": {"Sc": 11.0, "Pd": 19.7, "Si": 13.6}}, "ground_state": {"method": "r²SCAN", "program": "our DFT code", "energy_above_hull_meV_per_atom": 0, "magnetic_order": "none"}, "notes_on_the_results": {"notes": ["The remaining notes are on the crystal's structure and ground state.", "Learned potentials relaxed some other structures of this formula and put them higher, and DFT didn't calculate them, so one may still be lower."]}, "run_times": {"this_property": ["Our DFT code, r²SCAN single point with Bader charges (16 atoms, 350 k-points): 19 s on 16 vCPUs (AMD EPYC)."]}}